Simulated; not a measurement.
{"formula": "BaSiS3", "space_group": "C2/c", "property": "dielectric response", "method": {"name": "r²SCAN perturbation theory for the field, and r²SCAN+rVV10 finite displacements for the vibrations, at 0 K", "program": "dft", "known_error": "In our tests against measurements, in r²SCAN, electronic permittivities of main-group and closed-shell compounds were typically 4% too high (65 crystals), and static ones under 20 were 4% off (85, mostly measured at room temperature)."}, "notes": ["The indices and the reflectance, at normal incidence, hold well below the gap and above the vibrations, and the polarisability is by Clausius and Mossotti's relation. A single permittivity is a mean over directions, and the single index and the reflectance follow from the mean electronic permittivity. The principal indices are listed lowest first, and the birefringence is their spread.", "Tensors have x along a and y in the plane of a and b, and a Born tensor is that of the atom at its site's listed position, with a row for each direction of the field. An element's sites are numbered in the structure's order.", "The listed frequencies are harmonic, at Γ and transverse, with each degenerate set given once. Stability away from Γ wasn't calculated.", "The remaining notes are on the crystal's structure and ground state.", "The gap in r²SCAN+rVV10 is typically 20 to 30% too narrow, by our tests."], "values": {"static_permittivity": 7.97, "electronic_permittivity": 4.01, "ionic_permittivity": 3.96, "refractive_index": 2.0, "principal_refractive_indices": [1.966, 1.967, 2.072], "birefringence": 0.105, "reflectance_below_the_gap": 0.111, "electronic_polarisability_Å3_per_formula_unit": 17.4, "static_permittivity_tensor": [[7.72, 0, -0.21], [0, 7.54, 0], [-0.21, 0, 8.64]], "electronic_permittivity_tensor": [[3.87, 0, 0.01], [0, 3.87, 0], [0.01, 0, 4.29]], "born_charges_e": [{"site": "Ba1", "mean": 2.71, "tensor": [[2.92, 0.51, 0.26], [0.52, 2.32, 0.15], [-0.02, -0.01, 2.88]]}, {"site": "Ba2", "mean": 2.68, "tensor": [[2.43, 0.24, -0.16], [0.25, 2.72, 0.09], [-0.01, 0, 2.88]]}, {"site": "Si1", "mean": 2.75, "tensor": [[2.34, 0, -0.01], [0, 2.48, 0], [0, 0, 3.42]]}, {"site": "Si2", "mean": 2.74, "tensor": [[2.45, 0.04, 0], [0.05, 2.39, 0], [-0.01, 0, 3.4]]}, {"site": "S1", "mean": -1.59, "tensor": [[-2.54, 0, 0.03], [0, -0.87, 0], [0, 0, -1.35]]}, {"site": "S2", "mean": -1.91, "tensor": [[-1.31, -0.03, 0], [0.02, -1.97, -0.87], [0.01, -0.64, -2.45]]}, {"site": "S3", "mean": -1.61, "tensor": [[-1.33, 0.74, -0.01], [0.72, -2.15, -0.02], [-0.01, 0, -1.36]]}, {"site": "S4", "mean": -1.94, "tensor": [[-1.8, -0.27, 0.79], [-0.28, -1.49, 0.46], [0.59, 0.34, -2.53]]}, {"site": "S5", "mean": -1.9, "tensor": [[-1.81, -0.31, -0.75], [-0.26, -1.47, -0.44], [-0.56, -0.33, -2.41]]}], "infrared_active_frequencies_cm-1": [43, 44, 58, 62, 67, 69, 80, 82, 84, 87, 99, 103, 105, 105, 113, 119, 126, 143, 147, 150, 158, 167, 170, 173, 189, 190, 220, 220, 224, 236, 237, 241, 266, 303, 406, 407, 466, 483, 483, 509, 514, 520, 589, 600, 605], "permittivity_that_each_adds": [0.0, 0.0, 0.0, 0.0, 0.04, 0.01, 0.29, 0.02, 0.54, 0.08, 0.48, 0.45, 0.03, 0.02, 0.0, 0.07, 0.07, 0.27, 0.25, 0.03, 0.4, 0.01, 0.0, 0.01, 0.0, 0.0, 0.05, 0.05, 0.0, 0.03, 0.0, 0.05, 0.0, 0.0, 0.01, 0.02, 0.0, 0.19, 0.19, 0.0, 0.01, 0.0, 0.24, 0.0, 0.01], "other_optical_frequencies_cm-1": [57, 62, 66, 71, 77, 77, 86, 91, 94, 98, 103, 105, 123, 125, 144, 145, 149, 149, 168, 173, 174, 189, 191, 220, 220, 223, 237, 241, 246, 267, 305, 406, 408, 466, 483, 483, 512, 512, 521, 601, 604, 642], "highest_polar_longitudinal_frequency_cm-1": 640}, "structure": {"cell": {"a": 15.601, "b": 8.994, "c": 13.532, "beta": 112.8}, "sites": [["Ba", "4c", 0.25, 0.25, 0], ["Ba", "8f", 0.0798, 0.2405, 0.5003], ["Si", "4e", 0, 0.6681, 0.25], ["Si", "8f", 0.1236, 0.039, 0.2515], ["S", "4e", 0, 0.1526, 0.25], ["S", "8f", 0.0492, 0.4372, 0.8977], ["S", "8f", 0.1185, 0.2025, 0.7504], ["S", "8f", 0.1281, 0.0932, 0.1041], ["S", "8f", 0.226, 0.0935, 0.3983]], "relaxed_in": "r²SCAN+rVV10", "starting_structure": "a calculated one from the Alexandria database"}, "ground_state": {"method": "r²SCAN+rVV10", "program": "dft", "energy_above_hull_meV_per_atom": 60, "magnetic_order": "none"}, "notes_on_the_results": {"notes": ["Of the 3.96 that the ions add to the mean permittivity, 0.54 comes from the vibration at 84 cm⁻¹ (kinetic energy 52% S and 41% Ba), 0.48 from that at 99 cm⁻¹ (48% S, 41% Ba and 12% Si) and 0.45 from that at 103 cm⁻¹ (50% Ba and 42% S). The lowest vibration that adds 0.1 or more is at 80 cm⁻¹ (58% Ba and 39% S), and adds 0.29. The polar vibrations' mean frequency, weighted by what each adds and taken over inverse squares, is 116 cm⁻¹.", "The lowest optical vibration's kinetic energy is 72% Ba and 26% S, and the highest one's 62% Si and 38% S.", "The structure's symmetry forbids piezoelectricity."]}, "run_times": {"this_property": ["r²SCAN+rVV10 finite-difference Γ-point phonons with their ground state (30 atoms, 15 k-points): 7.3 min on 16 vCPUs (Intel Xeon).", "r²SCAN DFPT permittivity and Born charges with their ground state (30 atoms, 15 k-points, further k-points of its own for the field's response): 40 s on 16 vCPUs (AMD EPYC).", "Together these used 2.1 vCPU-hours."]}}